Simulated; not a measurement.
{"formula": "Mg2SiO4", "space_group": "P-3m1", "property": "point defect", "of": {"defect": "Mg on Si's site"}, "method": {"name": "HSE06 supercell at one k-point, with the atoms held where r²SCAN left them after a search in PBEsol, and corrected for its size", "program": "VASP 6.6.1, with our DFT code for the band gap and the permittivities, and pydefect 0.10.1 for the correction", "known_error": "This sort of defect wasn't checked systematically, but donors' levels deeper than 0.1 eV were 0.3 eV from measured ones on average, and anion vacancies' 0.5 eV; it binds localised holes less deeply than our study in r²SCAN, by up to 2 eV in the widest gaps."}, "notes": ["Charges from +4 to −2 were calculated, in a supercell of 84 atoms whose images lie 9.6 Å apart. There, at one mean-value k-point, away from Γ, VASP relaxed 29 defect structures with PBEsol, and then, with r²SCAN, the best at each charge that the defect held. A relaxation stops, often at its first step in the second functional, once it is predicted to gain under 4 meV more in the first or 8 meV in the second, and that gain is counted. One that runs out of steps may have up to 50 meV left. The size correction (after Kumagai and Oba) uses a static permittivity of 6.7 to 7.9 by axis.", "Each charge's spin was chosen at a k-point that splits degenerate levels, and in PBEsol unless another came close there, so a higher one may be the true one. Only the nearest neighbours are listed, so longer bonds may be left out.", "The remaining notes are on the crystal's structure and ground state.", "A real form can lie above another if it is made at high pressure or temperature. DFT can also misrank two forms, as r²SCAN puts rutile above anatase, and hcp Co above bcc.", "The gap in r²SCAN is typically 20 to 30% too narrow, by our tests."], "caution": "Some of these results are doubtful; see the notes after them.", "structure": {"cell": {"a": 5.939, "c": 4.777}, "sites": [["Mg", "1a", 0, 0, 0], ["Mg", "3f", 0.5, 0, 0.5], ["Si", "2d", "1/3", "2/3", 0.073], ["O", "2d", "1/3", "2/3", 0.735], ["O", "6i", 0.1884, 0.8116, 0.2232]], "relaxed_in": "r²SCAN", "starting_structure": "a calculated one from the Materials Project"}, "values": {"host_band_gap_eV": 6.67, "stable_charges": null, "transition_levels": [{"charges": "0/-1", "above_valence_band_eV": null, "below_conduction_band_eV": null}, {"charges": "-1/-2", "above_valence_band_eV": 2.28, "below_conduction_band_eV": 4.39}]}, "ground_state": {"method": "r²SCAN", "program": "our DFT code", "energy_above_hull_meV_per_atom": 66, "magnetic_order": "none"}, "notes_on_the_results": {"notes": ["VASP then ran HSE06 on three of the defect's structures and on the perfect cell, with the atoms held. Those are the states that were stable in r²SCAN or might become so, and the hybrid hasn't tested any other charge. The valence-band top is the perfect cell's highest level, moved by r²SCAN's step from its k-point to the true top, and the gap of 6.7 eV is HSE06's by our DFT code.", "The study in r²SCAN has these doubts. At a charge of 0 the second hole comes out 2.33 eV less deep than the first, but from plain r²SCAN, which tends to spread such carriers. So that charge may well lie lower, and its energy and levels aren't settled. By this method a hole also traps itself in the perfect crystal, by 0.86 eV, so no more than the rest of its depth binds it to the defect. The hybrid ran only on its structures, so a level beside a charge of 0 isn't settled here either.", "As the Fermi level rises through the gap, the defect's charge seems to go from 0 to −1, then −2. (0/−1) isn't settled, and came out 1.34 eV above the valence-band top and 5.33 eV below the conduction-band bottom. (−1/−2) lies 2.28 eV above the valence-band top and 4.39 eV below the conduction-band bottom. No positive state was found to be stable in the gap.", "Counting from the valence-band top, the study from r²SCAN's energies, in the same gap, has (0/−1) unsettled at 0.81 eV; (−1/−2) at 3.14 eV. That study's energy at a charge of −1 isn't plain r²SCAN's, whose self-interaction tends to spread a carrier. The trapped hole's energy is taken from its orbital, as calculated in the same structure without that carrier. Not all of that study's levels are settled.", "At a charge of −2, it has 4 O at 1.83 to 1.96 Å, where Si had 4 O at 1.61 to 1.65 Å. At a charge of −1, with one unpaired electron and 95% of the atoms' spin on two O, it has 4 O at 1.80 to 1.99 Å, where Si had 4 O at 1.61 to 1.65 Å. At a charge of 0, with two unpaired electrons and 91% of the atoms' spin on three O, it has 4 O at 1.79 to 1.99 Å, where Si had 4 O at 1.61 to 1.65 Å.", "With self-interaction taken out, the study in r²SCAN traps a hole 3.14 eV from the valence-band top, at a charge of −1. Methods can differ by half an eV or more on such a carrier, even on one structure.", "At a charge of +1, r²SCAN's own state would be stable. It is left out, since this method can't put a further hole's energy on the same footing as the trapped first one's, so the defect may well turn positive.", "HSE06 often makes so wide a gap too narrow, by a few tenths of an eV or, in the widest, by over 2 eV, so levels may lie further from one edge or both than is given, and one just inside the true gap may be missed.", "The remaining notes are on the crystal's structure and ground state.", "The crystal lies 66 meV per atom above another structure of this formula, a measured one (COD 9014297) in space group Pnma."]}, "run_times": {"this_property": ["Our DFT code, r²SCAN single point (14 atoms, 80 k-points): 6 s on 4 vCPUs (AMD EPYC).", "Our DFT code, HSE06 single point (14 atoms, 48 k-points): 13 s on 16 vCPUs (AMD EPYC).", "Our DFT code, r²SCAN single point with band energies (14 atoms, 150 k-points, bands at 4 k-points): 9 s on 4 vCPUs (AMD EPYC).", "Our DFT code, r²SCAN DFPT Γ-point phonons, permittivity and Born charges with their ground state (14 atoms, 80 k-points, further k-points of its own for the field's response): 19 s on 16 vCPUs (AMD EPYC).", "pydefect, finite-size charge corrections, 35 runs: 2 to 4 s each on 4 vCPUs, summing to 1.8 min.", "Its runs, timed or not, include those on the perfect crystal, and the semilocal search for the defect's structures."]}}